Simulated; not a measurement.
{"material": "amorphous Si₅₂N₂₅C₂₃ at 2.590 g/cm³", "nominal_atomic_percent": {"C": 23.0, "N": 25.0, "Si": 52.0}, "how_its_cells_were_made": "Learned potentials (NEPs) cooled 6 melts of about 100 atoms (starting temperature 3800 to 4300 K) at 8.7 to 140 K/ps, at the stated density. Of several coolings of each, the amorphous one of lowest energy was annealed by the learned potential PET-MAD. The amorphous ones were 1 from NEP89 and 5 from the NEP fitted to PBEsol. VASP, in r²SCAN+rVV10 without spin, then relaxed each glass's atoms at 0 K. Springs hindered gas molecules from forming while it was hot. The density is an input. So fast a quench leaves far more dangling bonds than a real film has, and the composition may really crystallise or unmix.", "cell": "Number 5 of 6. One cell's values scatter about the glass's.", "atoms_in_the_cell": {"C": 22, "N": 24, "Si": 50}, "structure": {"method": "A learned potential's quench, last relaxed in r²SCAN+rVV10 by our DFT code.", "cubic_cell_side_angstrom": 10.873, "positions_angstrom": {"C": [[1.96, 6.22, 2.53], [5.84, 9.43, 0.42], [1.64, 1.61, 10.09], [4.47, 0.78, 8.92], [2.81, 9.4, 1.53], [6.6, 4.62, 9.89], [4.17, 1.38, 1.2], [10.03, 0.44, 8.39], [3.99, 8.68, 9.24], [9.14, 3.49, 8.92], [0.53, 3.81, 0.4], [7.13, 7.56, 8.92], [6.68, 10.04, 8.09], [3.44, 1.97, 6.26], [6.44, 0.0, 5.2], [5.31, 4.41, 2.04], [5.78, 7.63, 6.05], [1.03, 0.6, 1.93], [6.28, 2.38, 7.48], [6.62, 8.39, 3.25], [1.11, 4.69, 8.32], [3.69, 3.38, 9.4]], "N": [[9.21, 5.78, 10.52], [8.54, 7.03, 5.3], [4.75, 6.01, 8.37], [5.48, 2.82, 4.51], [2.9, 6.87, 6.71], [9.66, 4.3, 6.09], [3.39, 8.33, 4.25], [6.97, 5.38, 4.44], [0.57, 9.74, 10.24], [7.3, 5.2, 7.21], [9.67, 1.56, 0.2], [4.39, 7.31, 1.4], [6.94, 6.44, 0.9], [1.96, 10.79, 7.9], [3.57, 0.45, 3.84], [0.54, 2.12, 6.51], [7.51, 1.39, 9.85], [3.03, 3.29, 3.39], [4.13, 5.57, 4.5], [10.81, 2.61, 3.87], [8.17, 3.52, 1.02], [4.07, 9.85, 6.49], [1.53, 10.56, 5.29], [1.44, 4.71, 5.3]], "Si": [[3.39, 7.08, 8.4], [0.15, 7.42, 2.33], [1.75, 3.44, 9.55], [10.66, 7.1, 7.58], [1.55, 5.74, 6.74], [6.79, 4.6, 0.92], [0.84, 0.23, 9.16], [1.81, 5.11, 0.93], [10.28, 8.64, 9.46], [10.47, 6.89, 0.07], [10.62, 10.18, 5.05], [2.55, 4.93, 3.97], [3.16, 9.96, 4.97], [5.53, 4.54, 3.97], [0.96, 9.61, 1.12], [5.98, 0.31, 1.4], [4.06, 7.1, 5.41], [0.15, 3.43, 5.32], [6.21, 7.87, 1.57], [7.33, 3.83, 8.35], [4.05, 8.82, 0.29], [1.91, 1.01, 6.51], [3.88, 3.2, 1.85], [6.34, 0.89, 8.67], [0.12, 1.03, 3.48], [3.57, 10.22, 8.14], [7.57, 6.26, 10.15], [8.25, 5.33, 5.72], [7.94, 1.79, 0.63], [8.28, 8.97, 8.18], [4.32, 2.36, 7.82], [9.5, 4.08, 10.76], [1.52, 6.14, 9.59], [3.07, 7.82, 2.6], [5.95, 8.94, 9.42], [9.18, 1.65, 9.36], [3.81, 2.13, 4.52], [10.18, 0.92, 6.72], [3.56, 1.66, 10.27], [2.94, 0.3, 2.2], [9.39, 8.3, 6.13], [6.24, 6.55, 7.59], [10.11, 4.7, 7.85], [6.37, 10.15, 3.54], [0.48, 1.91, 0.65], [6.96, 7.18, 4.6], [4.8, 4.87, 9.66], [5.82, 9.57, 6.42], [4.22, 5.56, 0.96], [6.12, 1.74, 5.71]]}}, "density": {"method": "It's an input.", "g_per_cm3": 2.59}, "pressure": {"method": "The static pressure at that density, in r²SCAN+rVV10 by our DFT code.", "known_error": "It was within 1.5 GPa of VASP's in 19 films. It depends on the quench, and isn't a prediction of a deposited film's stress.", "gpa": -8.0}, "thermal_conductivity": {"method": "Calculated by the harmonic theory of Allen and Feldman, in r²SCAN+rVV10 without spin, by our plane-wave PAW DFT code. That relaxed the cell's atoms again at its volume, to 0.003 eV/Å, and found its force constants by perturbation theory, at 500 eV and the k-point (¼, ¼, ¼). They were interpolated to 4×4×4 wavevectors, with the long-ranged forces of the Born charges. A mode's diffusivity sums its couplings to the others by the heat flux, and we gave that sum's delta function a Gaussian's standard deviation of 1.7 meV, which is four spacings of the lower half of the modes. The modes have Bose–Einstein statistics, and the structure is frozen at every temperature. Anharmonicity, the long free paths of sound waves, any electrons' heat and a film's interfaces are left out.", "known_error": "It failed its check, and can read far too low. For 17 films of silicon nitride, silicon and carbon at room temperature, it gave a median 0.7 of the measured value, and 0.4 to 1.0 for eight in ten. It told them apart no better than one constant does. Hydrogenated silicon came out at a third of the measured value, and a bulk diamond-like carbon at under a tenth. Three carbon films read 0.8 to 1.5 at room temperature, and 0.4 to 0.9 at 100 K.", "cautions": ["Some of these results are doubtful; see the notes after them."], "at_300_k_w_per_m_k": 1.07, "along_x_y_and_z_at_300_k_w_per_m_k": [0.944, 1.15, 1.12], "by_temperature_w_per_m_k": {"100 K": 0.429, "150 K": 0.676, "200 K": 0.855, "250 K": 0.981, "300 K": 1.07, "400 K": 1.18, "500 K": 1.25, "600 K": 1.29}, "notes_on_the_results": {"cautions": ["In this cell, halving or doubling the Gaussian changes the value at 100 K by 16%."]}}, "dielectric_response": {"method": "Perturbation theory in r²SCAN+rVV10 by our DFT code, on a shifted 2×2×2 mesh, with the ions' part from the harmonic modes at Γ. One soft mode can dominate that part in a cell.", "known_error": "These weren't checked against measurements, and defect levels in a quenched cell's gap can inflate them. In 16 cells the electronic constant was a median 7% above that of a method in VASP, and the static one 11%.", "electronic_dielectric_constant": 7.86, "static_dielectric_constant": 12.7, "mean_born_charges_e": {"C": -2.66, "N": -2.88, "Si": 2.55}}, "run_times": ["r²SCAN+rVV10 relaxation, perturbation theory with a field and Allen–Feldman sums in our DFT code (96 atoms): 529 s on 16 vCPUs (AMD EPYC)."]}